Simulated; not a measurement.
{"formula": "Y2Pt3AuAl4", "space_group": "P-4m2", "property": "relaxed structure and formation energy", "method": {"name": "r²SCAN", "program": "dft", "known_error": "On alloys and other crystals with few anions or none in our tests, it missed measured formation enthalpies by 0.05 eV per atom and volumes by 1.5% on average. Its competing phases and elements may have used any of our builds. Put on one zero, their energies agreed within 0.13 meV per atom in nine of ten, but about one magnetic run in fifty ended in another state."}, "notes": ["A learned potential took the relaxation's first steps, and DFT finished it. No distortion of lower symmetry was looked for, except any that an order of spins or orbitals brings, so the crystal may be unstable against one.", "The values with spin–orbit coupling rest on a further run, with no atom moved. All the others leave it out.", "The hull is built from a list of measured and predicted phases of these elements, in the same method. Most of those were relaxed by a learned potential and then loosely by DFT, which in a few left the potential's cell as it was.", "In our tests the cohesive energies of 22 transition metals missed by 0.4 eV per atom on average, and a compound carries its elements' errors in proportion.", "The states at the Fermi level are averaged over about 0.1 eV.", "A label such as Pt1 counts that element's sites, in the structure's order.", "The formation energy is relative to hcp Y (ferromagnetic in r²SCAN, unlike the real metal; the moments lower that metal by about 40 meV per Y atom), fcc Pt, fcc Au and fcc Al.", "Our list of phases has no other structure of this formula, so none was compared."], "structure": {"cell": {"a": 4.243, "c": 10.339}, "sites": [["Y", "2g", 0, 0.5, 0.2557], ["Pt", "1a", 0, 0, 0], ["Pt", "2g", 0, 0.5, 0.6326], ["Au", "1b", 0.5, 0.5, 0], ["Al", "1c", 0.5, 0.5, 0.5], ["Al", "1d", 0, 0, 0.5], ["Al", "2g", 0, 0.5, 0.8667]], "relaxed_in": "r²SCAN", "before_relaxation": {"source": "a calculated one from the Alexandria database", "space_group": "P-4m2", "cell": {"a": 4.227, "c": 10.581}, "sites": [["Y", "2g", 0, 0.5, 0.2566], ["Pt", "1a", 0, 0, 0], ["Pt", "2g", 0, 0.5, 0.6336], ["Au", "1b", 0.5, 0.5, 0], ["Al", "1c", 0.5, 0.5, 0.5], ["Al", "1d", 0, 0, 0.5], ["Al", "2g", 0, 0.5, 0.8649]]}}, "values": {"formation_energy_eV_per_atom": -1.094, "energy_above_hull_meV_per_atom": 37, "cohesive_energy_eV_per_atom": 5.4, "band_gap_eV": 0.0, "states_at_fermi_level_per_eV_per_atom": 0.55, "unenhanced_sommerfeld_coefficient_mJ_per_K2_per_mol_of_atoms": 1.3, "density_g_per_cm3": 9.53, "volume_Å3_per_atom": 18.62, "magnetic_order": "none", "formation_energy_with_spin_orbit_eV_per_atom": -1.092, "band_gap_with_spin_orbit_eV": 0.0, "states_at_fermi_level_with_spin_orbit_per_eV_per_atom": 0.56, "dimensions_of_bonding": 3, "is_polar": false, "nearest_neighbours_Å": {"Pt–Al": 2.42, "Au–Al": 2.53, "Y–Pt": 3.22}, "neighbours": {"Y": "6 Pt (4 at 3.22 and 2 at 3.39 Å), 8 Al (4 at 3.26 and 4 at 3.30 Å) and 2 Au at 3.39 Å", "Pt1": "4 Al at 2.53 Å, 4 Au at 3.00 Å and 4 Y at 3.39 Å [distorted cuboctahedron]", "Pt2": "5 Al (1 at 2.42 and 4 at 2.53 Å) and 4 Y at 3.22 Å", "Au": "4 Al at 2.53 Å, 4 Pt at 3.00 Å and 4 Y at 3.39 Å [distorted cuboctahedron]", "Al1 and Al2": "4 Pt at 2.53 Å, 4 Al at 3.00 Å and 4 Y at 3.30 Å [distorted cuboctahedron]", "Al3": "3 Pt (1 at 2.42 and 2 at 2.53 Å), 2 Au at 2.53 Å and 4 Y at 3.26 Å"}, "lowest_mixture_of_other_formulas": [{"formula": "Y3Pt5Al6", "space_group": "Immm", "share_of_atoms": 0.583, "formation_energy_eV_per_atom": -1.199, "structure_is_from": "our own calculations"}, {"formula": "YPt3Al5", "space_group": "Pnma", "share_of_atoms": 0.225, "formation_energy_eV_per_atom": -1.104, "structure_is_by_analogy": true}, {"formula": "YAu2", "space_group": "I4/mmm", "share_of_atoms": 0.15, "formation_energy_eV_per_atom": -0.919, "structure_is_from": "the Materials Project"}, {"formula": "Pt2Al3", "space_group": "P-3m1", "share_of_atoms": 0.042, "formation_energy_eV_per_atom": -1.083, "structure_is_from": "the Materials Project"}], "energy_above_that_mixture_meV_per_atom": 37}, "notes_on_the_results": {"notes": ["No lower state came from starting with parallel or opposed spins."]}, "run_times": {"relaxation_and_ground_state": ["The learned potential PET-MAD, first guess at the structure, which DFT may not use (10 atoms): 14 s on 4 vCPUs (Intel Xeon).", "r²SCAN single point, 8 runs (10 atoms): from 12 s (196 k-points, light settings) to 32 s (196 k-points, spin-polarised, light settings) on 4 vCPUs (AMD EPYC), summing to 2.5 min.", "r²SCAN single point, 4 runs (20 atoms, spin-polarised, light settings): from 17 s (98 k-points) to 25 s (108 k-points) on 16 vCPUs (AMD EPYC), summing to 83 s.", "r²SCAN relaxation (10 atoms, 196 k-points, 5 steps): 28 s on 4 vCPUs (AMD EPYC).", "r²SCAN single point with band energies (10 atoms, 256 k-points, bands at 126 k-points): 12 s on 16 vCPUs (AMD EPYC).", "r²SCAN single point with density of states (10 atoms, 147 k-points, 1,176-point k-mesh for the density of states): 18 s on 4 vCPUs (AMD EPYC).", "r²SCAN+SOC single point with density of states (10 atoms, 147 k-points, 1,176-point k-mesh for the density of states): 28 s on 16 vCPUs (AMD EPYC).", "Together these used 47 vCPU-minutes."]}}